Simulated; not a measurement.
{"material": "amorphous SiO₂/largely crystalline HfO₂ with an oxide layer of 75% Be and 25% Ca", "family": "dipole layers between amorphous silica and largely crystalline hafnia", "design": {"dopant": "Be", "codopant": "Ca", "share": 25}, "added_cations_1e14_per_cm2": {"Be": 5.44, "Ca": 1.81}, "method": "Learned potentials made this structure. NEP89 quenched the two films, and PET-MAD relaxed them, and then, with every mass set to 25 u, melted the middle of the stack at 5000 K, held it at 3200 K for 4.5 ps, cooled it to 1400 K in 9 ps and then to 100 K, and relaxed it. r²SCAN at 500 eV (PAW, Γ point, dipole correction) then relaxed it for up to 12 steps, towards 0.12 eV/Å. Atoms tagged 0 stayed where the potentials put them, and those tagged 2 moved as one body. The undoped stacks' and crystalline oxides' values were calculated beforehand in the DFT code, with the same PAW files. A threshold shift is the vacuum step of a blank, which is the same stack with a layer of HfO₂, less this stack's.", "check_against_measurements": "This method missed its check: for six elements, differences between mean shifts were 0.32 V off, where 0.25 was allowed and predicting no change gives 0.44. That supports a large change's direction, and not its size. The other quantities are unchecked. No measured shift was compared for Be. No measured shift was compared for Ca.", "limits": "There is no silicon channel, gate metal or fixed charge, and the layer was put at the interface by hand. The potentials have no explicit long-range electrostatics. PET-MAD's energies favour large dipoles more than r²SCAN's do, so it probably exaggerates differences between layers. The slab's free faces can set its gap. The melt's height is fixed by an assumed volume for each oxide, which the added thickness mostly repeats.", "note": "This is one small glass. Its step scatters from glass to glass by 0.6 to 1.2 V, depending on the layer, so only the mean of many is a prediction. A state's shares are as the DFT code divides it among the atoms, and another division would give other shares.", "zero_of_the_shifts": "The blank only adds HfO₂ to HfO₂, which should shift nothing, yet its vacuum step lies 0.26 ± 0.05 V from that of the stack with no layer, for an unknown cause. So the zero of these shifts is unsure by about that much, and those from the blank were mostly more negative than the measured ones. This layer's mean shift is negative from the blank and positive from the stack with no layer, so the calculation doesn't show which way it moves a threshold.", "threshold_shift_of_all_cells_V": {"mean": -0.222, "standard_error": 0.069, "cells": 128, "mean_from_the_stack_with_no_layer": 0.042}, "r2SCAN": {"vacuum_step_hafnia_less_silica_eV": -1.125, "slab_gap_eV": 3.733, "highest_filled_state_shares": {"O": 0.94, "Si": 0.01, "Hf": 0.04, "Be": 0.01, "Ca": 0.01}, "lowest_empty_state_shares": {"O": 0.39, "Si": 0.0, "Hf": 0.61, "Be": 0.0, "Ca": 0.0}, "threshold_shift_V": 0.358, "largest_force_left_eV_per_angstrom": 0.105, "dopants": {"Be": {"effective_coordination_number": 2.99, "oxygen_bond_angstrom": 1.567, "share_of_its_oxygens_on_Si": 0.56, "share_of_its_oxygens_on_Hf": 0.5}, "Ca": {"effective_coordination_number": 5.13, "oxygen_bond_angstrom": 2.363, "share_of_its_oxygens_on_Si": 0.33, "share_of_its_oxygens_on_Hf": 0.83}}, "Si_O_Si_bridges": 42, "oxygens_on_one_Si": 12, "O_O_bonds": 0}, "structure_from_the_learned_potentials": {"cell_angstrom": [10.5, 10.5, 28.0], "elements": "O Si Si O O Si Si O O Si O O O O O O Si Si O O O O O Si O O O O O Si O O Si Si Si O O O O O Si O Si O O Si O Si O O O O O O Si Si Si O Si O Si O O O O O Si Si Si O O O O O Hf O O O O O Hf O Hf O Hf O O O O Hf O O O O O Hf O Hf Hf O Hf O O Hf Hf O O O O Hf O O Hf O O Hf Hf O Hf Hf O Hf Hf O O O Hf O O O O Hf O Hf O O Hf Hf O O O O O O Be Ca O O Be Be Be O O Be O O Be Ca O O", "tags": "1000100101101101111100110000111110100111001011001001100111001011001001112222122121212212112222211222212112121122122112121111112121122112221111111111111111111111", "positions_angstrom": [[1.171, 5.578, 10.349], [0.858, 0.258, 6.598], [0.683, 7.931, 6.25], [0.767, 7.976, 7.88], [6.246, 4.741, 18.947], [5.648, 7.048, 6.505], [1.409, 3.101, 6.663], [4.796, 7.238, 14.524], [6.904, 7.275, 5.453], [2.104, 1.851, 11.81], [1.028, 10.007, 14.596], [8.52, 2.298, 8.126], [3.415, 1.767, 12.75], [7.451, 6.95, 14.135], [2.857, 6.079, 7.97], [2.554, 1.666, 10.276], [3.023, 8.4, 11.159], [4.986, 1.981, 12.389], [8.562, 7.699, 11.184], [2.071, 8.96, 10.023], [10.346, 3.455, 6.405], [1.143, 9.414, 5.716], [5.906, 4.834, 14.774], [9.221, 9.158, 11.184], [4.306, 6.373, 5.849], [8.108, 4.556, 6.904], [7.948, 8.412, 7.537], [8.141, 2.042, 5.653], [8.093, 10.302, 11.345], [7.92, 2.741, 9.551], [10.114, 9.111, 12.533], [4.556, 8.734, 11.277], [6.156, 6.462, 14.896], [8.178, 8.204, 5.916], [6.658, 0.179, 10.707], [1.36, 10.481, 8.121], [1.685, 6.778, 5.722], [4.443, 2.406, 8.633], [6.366, 9.59, 9.53], [2.389, 5.482, 12.701], [8.206, 0.493, 6.206], [6.148, 6.028, 7.653], [8.69, 4.176, 12.107], [6.993, 0.261, 7.301], [1.28, 3.233, 11.885], [1.048, 9.713, 13.019], [1.627, 2.932, 8.25], [8.802, 3.104, 6.729], [10.039, 9.406, 9.815], [5.395, 8.51, 7.234], [6.852, 3.969, 9.155], [8.846, 3.144, 10.806], [3.25, 4.26, 9.81], [9.749, 0.4, 6.72], [2.838, 5.842, 6.376], [2.988, 2.767, 9.175], [7.691, 6.507, 10.566], [7.656, 5.323, 11.655], [6.639, 9.308, 7.97], [1.596, 1.596, 6.03], [1.182, 4.861, 11.877], [2.412, 4.269, 6.09], [6.199, 6.83, 10.204], [6.824, 1.607, 9.888], [9.667, 7.594, 5.727], [8.064, 9.692, 5.211], [2.612, 5.699, 9.563], [0.899, 9.18, 8.971], [7.376, 5.182, 8.221], [8.401, 5.981, 9.177], [2.606, 8.221, 15.691], [3.42, 6.858, 10.446], [4.576, 6.52, 20.977], [4.246, 8.27, 22.788], [3.098, 10.02, 22.362], [7.055, 4.77, 22.742], [8.24, 1.026, 18.464], [9.5, 8.273, 22.785], [7.098, 10.024, 20.782], [3.289, 0.243, 16.105], [0.434, 1.27, 21.256], [9.607, 5.268, 15.449], [5.691, 4.77, 21.264], [9.243, 0.777, 15.577], [3.101, 3.02, 22.36], [1.803, 4.776, 22.738], [0.487, 1.428, 19.176], [7.104, 6.514, 20.78], [3.137, 5.132, 15.528], [2.734, 6.684, 14.375], [4.574, 3.02, 20.969], [4.572, 10.023, 20.978], [9.825, 6.524, 20.972], [1.802, 1.27, 22.728], [9.499, 4.776, 22.789], [10.01, 8.081, 17.52], [9.491, 8.402, 15.537], [8.354, 6.521, 22.365], [5.689, 1.272, 21.267], [9.497, 1.266, 22.784], [8.352, 3.021, 22.37], [5.637, 0.546, 11.88], [1.848, 3.024, 20.776], [1.915, 2.794, 18.709], [4.569, 4.691, 16.721], [7.104, 3.021, 20.784], [3.839, 6.02, 18.005], [9.824, 3.024, 20.98], [0.202, 9.961, 17.114], [9.928, 1.349, 17.397], [9.818, 10.02, 20.967], [7.058, 8.27, 22.734], [7.084, 2.872, 18.564], [1.848, 10.018, 20.775], [1.853, 6.52, 20.776], [6.93, 9.993, 18.654], [7.042, 6.628, 18.544], [4.243, 1.275, 22.788], [9.492, 6.822, 14.317], [3.101, 6.519, 22.363], [6.179, 6.505, 16.621], [4.4, 1.225, 17.33], [2.172, 6.854, 18.718], [8.165, 8.495, 18.186], [0.968, 4.683, 19.059], [5.822, 10.244, 17.043], [0.439, 4.774, 21.261], [3.029, 8.65, 18.692], [1.805, 8.272, 22.732], [5.957, 2.751, 16.87], [0.519, 8.123, 19.231], [8.352, 10.02, 22.364], [7.055, 1.275, 22.743], [10.202, 4.766, 17.24], [5.855, 8.226, 19.138], [4.245, 4.766, 22.783], [0.438, 8.274, 21.257], [5.687, 8.272, 21.264], [2.291, 8.692, 12.581], [5.784, 1.311, 19.152], [8.71, 3.278, 17.45], [0.743, 2.922, 17.044], [8.896, 6.079, 18.112], [0.836, 7.077, 13.953], [2.289, 9.705, 15.572], [4.474, 8.357, 16.842], [7.97, 3.544, 13.397], [3.046, 0.94, 18.817], [4.964, 7.441, 10.611], [5.434, 2.83, 9.73], [6.416, 3.832, 13.711], [5.726, 2.438, 13.757], [3.553, 3.166, 17.57], [10.133, 9.934, 15.525], [5.225, 3.067, 11.238], [0.866, 6.545, 17.182], [2.64, 10.003, 19.325], [7.506, 1.99, 15.147], [10.087, 5.002, 12.415], [1.159, 0.6, 12.197]]}, "structure_after_r2SCAN": {"cell_angstrom": [10.5, 10.5, 28.0], "elements": "O Si Si O O Si Si O O Si O O O O O O Si Si O O O O O Si O O O O O Si O O Si Si Si O O O O O Si O Si O O Si O Si O O O O O O Si Si Si O Si O Si O O O O O Si Si Si O O O O O Hf O O O O O Hf O Hf O Hf O O O O Hf O O O O O Hf O Hf Hf O Hf O O Hf Hf O O O O Hf O O Hf O O Hf Hf O Hf Hf O Hf Hf O O O Hf O O O O Hf O Hf O O Hf Hf O O O O O O Be Ca O O Be Be Be O O Be O O Be Ca O O", "tags": "1000100101101101111100110000111110100111001011001001100111001011001001112222122121212212112222211222212112121122122112121111112121122112221111111111111111111111", "positions_angstrom": [[1.176, 5.514, 10.337], [0.858, 0.258, 6.598], [0.683, 7.931, 6.25], [0.767, 7.976, 7.88], [6.307, 4.452, 18.906], [5.648, 7.048, 6.505], [1.409, 3.101, 6.663], [4.852, 6.955, 14.499], [6.904, 7.275, 5.453], [2.111, 1.79, 11.812], [1.073, 9.811, 14.611], [8.52, 2.298, 8.126], [3.425, 1.75, 12.748], [7.523, 6.714, 14.125], [2.857, 6.079, 7.97], [2.556, 1.626, 10.274], [3.032, 8.353, 11.13], [4.999, 1.92, 12.381], [8.554, 7.676, 11.177], [2.098, 8.928, 9.986], [10.346, 3.455, 6.405], [1.143, 9.414, 5.716], [6.007, 4.601, 14.822], [9.228, 9.125, 11.198], [4.306, 6.373, 5.849], [8.108, 4.556, 6.904], [7.948, 8.412, 7.537], [8.141, 2.042, 5.653], [8.106, 10.282, 11.356], [7.923, 2.743, 9.541], [10.129, 9.058, 12.532], [4.568, 8.666, 11.286], [6.236, 6.235, 14.91], [8.178, 8.204, 5.916], [6.68, 0.159, 10.694], [1.36, 10.481, 8.121], [1.685, 6.778, 5.722], [4.45, 2.358, 8.644], [6.388, 9.562, 9.532], [2.457, 5.346, 12.656], [8.206, 0.493, 6.206], [6.148, 6.028, 7.653], [8.73, 4.106, 12.086], [6.993, 0.261, 7.301], [1.251, 3.152, 11.867], [1.074, 9.624, 13.021], [1.627, 2.932, 8.25], [8.802, 3.104, 6.729], [10.049, 9.394, 9.83], [5.395, 8.51, 7.234], [6.852, 3.969, 9.155], [8.896, 3.114, 10.766], [3.268, 4.224, 9.792], [9.749, 0.4, 6.72], [2.838, 5.842, 6.376], [2.99, 2.728, 9.172], [7.702, 6.466, 10.575], [7.712, 5.264, 11.643], [6.639, 9.308, 7.97], [1.596, 1.596, 6.03], [1.211, 4.78, 11.857], [2.412, 4.269, 6.09], [6.2, 6.753, 10.233], [6.847, 1.596, 9.892], [9.667, 7.594, 5.727], [8.064, 9.692, 5.211], [2.617, 5.658, 9.553], [0.899, 9.18, 8.971], [7.376, 5.182, 8.221], [8.409, 5.977, 9.169], [2.673, 7.986, 15.668], [3.418, 6.809, 10.442], [4.655, 6.221, 20.956], [4.325, 7.97, 22.766], [3.176, 9.721, 22.34], [7.133, 4.471, 22.72], [8.312, 0.747, 18.464], [9.578, 7.974, 22.764], [7.176, 9.724, 20.761], [3.345, 0.002, 16.086], [0.512, 0.971, 21.234], [9.724, 5.006, 15.416], [5.769, 4.47, 21.242], [9.284, 0.508, 15.57], [3.179, 2.72, 22.338], [1.881, 4.476, 22.716], [0.562, 1.135, 19.15], [7.182, 6.215, 20.759], [3.206, 4.835, 15.495], [2.79, 6.432, 14.411], [4.652, 2.721, 20.947], [4.651, 9.724, 20.956], [9.903, 6.224, 20.951], [1.88, 0.971, 22.706], [9.577, 4.476, 22.767], [10.073, 7.798, 17.495], [9.558, 8.128, 15.518], [8.432, 6.221, 22.344], [5.767, 0.973, 21.245], [9.575, 0.967, 22.762], [8.43, 2.722, 22.349], [5.597, 0.488, 11.813], [1.927, 2.725, 20.754], [1.985, 2.506, 18.686], [4.641, 4.412, 16.698], [7.182, 2.721, 20.762], [3.902, 5.773, 17.938], [9.903, 2.725, 20.958], [0.252, 9.682, 17.108], [9.989, 1.073, 17.386], [9.896, 9.721, 20.946], [7.136, 7.971, 22.712], [7.149, 2.582, 18.539], [1.927, 9.718, 20.753], [1.931, 6.22, 20.754], [7.002, 9.703, 18.639], [7.119, 6.35, 18.536], [4.321, 0.975, 22.766], [9.578, 6.554, 14.284], [3.179, 6.22, 22.342], [6.266, 6.306, 16.614], [4.472, 0.949, 17.319], [2.226, 6.554, 18.699], [8.233, 8.205, 18.174], [1.035, 4.4, 19.036], [5.872, 9.949, 17.05], [0.518, 4.475, 21.239], [3.074, 8.361, 18.683], [1.884, 7.973, 22.711], [6.034, 2.457, 16.841], [0.578, 7.823, 19.206], [8.43, 9.72, 22.342], [7.133, 0.975, 22.721], [10.274, 4.486, 17.22], [5.924, 7.942, 19.122], [4.323, 4.467, 22.761], [0.516, 7.974, 21.236], [5.765, 7.972, 21.242], [2.286, 8.613, 12.539], [5.854, 1.03, 19.13], [8.771, 2.99, 17.405], [0.812, 2.64, 17.027], [8.967, 5.79, 18.08], [0.907, 6.898, 13.915], [2.343, 9.47, 15.561], [4.524, 8.086, 16.873], [8.031, 3.422, 13.354], [3.119, 0.653, 18.808], [4.967, 7.36, 10.653], [5.42, 2.786, 9.755], [6.5, 3.651, 13.721], [5.796, 2.279, 13.738], [3.633, 2.897, 17.571], [10.181, 9.667, 15.536], [5.238, 3.033, 11.255], [0.946, 6.265, 17.142], [2.696, 9.717, 19.307], [7.599, 1.787, 15.138], [10.12, 4.944, 12.422], [1.194, 0.532, 12.233]]}, "run_times": ["melt and quench of 2 cells with the learned potential PET-MAD, 64 runs (160 atoms): 3,147 to 11,234 s each on 4 vCPUs (AMD EPYC, Intel Xeon).", "r²SCAN relaxation, 128 runs (160 atoms): 100 to 1,109 s each on 16 vCPUs (AMD EPYC, Intel Xeon).", "HSE06 single point, 4 runs (160 atoms): 388 to 697 s each on 16 vCPUs (AMD EPYC, Intel Xeon)."]}